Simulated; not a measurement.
{"material": "amorphous Nb₀.₇Hf₀.₃O₂.₀₁N₀.₂₂ on GaN", "family": "amorphous insulators on GaN and silicon carbide", "design": {"channel": "GaN", "host": "Nb", "guest": "Hf", "share": 0.3, "nitrogen": 0.1}, "what": "one periodic stack of amorphous Nb₀.₇Hf₀.₃O₂.₀₁N₀.₂₂ and GaN(0001), with two interfaces", "formula": "Ga120Hf10Nb23H18N129O73", "method": "Quenched from the melt with the learned potential PET-MAD, and partly relaxed in r²SCAN with the channel's inner planes held. The barriers use this stack's line-up, HSE06 edges for the channel, and dielectric-dependent PBE0 edges for the vibrating glass. The channel is two mirrored halves, whose backs are capped with hydrogen and face each other across a gap.", "check_against_measurements": {"summary": "Barriers for holes were compared with 18 photoemission values from three groups, mostly of simple oxides on GaN. A change of insulator within one group's values was 0.63 eV off, against 1.03 eV for predicting no change, but among the metal oxides alone it was hardly better than predicting no change. Barriers for electrons failed the same check (1.6 eV off, no better than no change), and oxynitrides, the interface's own dipole and the other properties are unchecked.", "properties": {"barrier for holes": {"bar": "missed, with an error in a change of 0.63 eV, where 0.5 was allowed and predicting no change gives 1.03", "least_change_taken_as_resolved": "0.65 eV"}}, "failed": {"barrier for electrons": "an error in a change of 1.63 eV, against a bar of 0.50 and 1.60 for predicting no change"}}, "known_limit": "Against 12 measured cases on GaN and SiC, ten of this method's conduction edges were within about 0.8 eV, as often high as low. MgO's was about 3 eV too low, and that of an oxide of Al and Ti 1.5 eV too high. So a change in the barrier for electrons between insulators was no better than predicting none.", "caveats": ["By our own rule, a cell is partly crystallised if its cations' strongest Bragg peak is over half a perfect crystal's. Glassy ones have 0.15 to 0.4 of it, and some lie between.", "The hybrid's gaps of these glasses can miss those of real films by about 2 eV either way. Silica's is 9.9 eV against a measured 8.9 (Afanas'ev and Stesmans, 2000), and MgO's barriers on GaN are 2.3 eV for holes and 0.1 for electrons, against a measured 1.2 and 2.8 (Supardan and colleagues, 2019)."], "quench_ps": 13.8, "partly_crystallised": false, "strongest_bragg_peak_of_the_cations": 0.343, "barriers_ev": {"electrons": 0.809, "holes": 0.477}, "r2scan_gap_at_one_k_point_ev": 2.332, "largest_force_left_ev_angstrom": 0.239, "structure_from_learned_potential": {"lattice_angstrom": [[9.567, 5.524, 0.0], [-9.567, 5.524, 0.0], [0.0, 0.0, 48.757]], "sites_fractional": [["Ga", 0.0023, 0.5068, 0.5765], ["Ga", 0.1722, 0.8372, 0.5768], ["Ga", 0.0027, 0.0026, 0.574], ["Ga", 0.1722, 0.3403, 0.5743], ["Ga", 0.3371, 0.6743, 0.5772], ["Ga", 0.335, 0.1696, 0.5736], ["Ga", 0.5027, 0.5037, 0.5741], ["Ga", 0.6725, 0.8355, 0.5775], ["Ga", 0.5037, 0.0058, 0.5741], ["Ga", 0.6706, 0.3398, 0.5738], ["Ga", 0.8348, 0.6672, 0.5758], ["Ga", 0.8373, 0.1707, 0.5755], ["N", 0.1711, 0.6706, 0.5627], ["N", 0.3347, 0.0026, 0.5618], ["N", 0.1691, 0.1719, 0.5617], ["N", 0.3366, 0.5073, 0.5625], ["N", 0.5059, 0.8375, 0.5634], ["N", 0.5015, 0.3368, 0.561], ["N", 0.6698, 0.6689, 0.5623], ["N", 0.835, 0.003, 0.5624], ["N", 0.6718, 0.1716, 0.5627], ["N", 0.8372, 0.5041, 0.5616], ["N", 0.0038, 0.8358, 0.5631], ["N", 0.0036, 0.3397, 0.563], ["Ga", 0.1674, 0.6671, 0.5227], ["Ga", 0.3328, 0.9996, 0.522], ["Ga", 0.167, 0.1675, 0.5217], ["Ga", 0.3338, 0.5015, 0.5222], ["Ga", 0.5009, 0.833, 0.5228], ["Ga", 0.5002, 0.334, 0.5216], ["Ga", 0.6675, 0.6673, 0.5224], ["Ga", 0.8328, 0.9999, 0.5224], ["Ga", 0.6676, 0.1673, 0.5221], ["Ga", 0.8344, 0.501, 0.522], ["Ga", 0.0007, 0.8331, 0.5226], ["Ga", 0.0003, 0.3347, 0.5225], ["N", 0.0, 0.5, 0.5091], ["N", 0.1667, 0.8333, 0.5091], ["N", 0.0, 0.0, 0.5091], ["N", 0.1667, 0.3333, 0.5091], ["N", 0.3333, 0.6667, 0.5091], ["N", 0.3333, 0.1667, 0.5091], ["N", 0.5, 0.5, 0.5091], ["N", 0.6667, 0.8333, 0.5091], ["N", 0.5, 0.0, 0.5091], ["N", 0.6667, 0.3333, 0.5091], ["N", 0.8333, 0.6667, 0.5091], ["N", 0.8333, 0.1667, 0.5091], ["Ga", 0.0, 0.5, 0.4689], ["Ga", 0.1667, 0.8333, 0.4689], ["Ga", 0.0, 0.0, 0.4689], ["Ga", 0.1667, 0.3333, 0.4689], ["Ga", 0.3333, 0.6667, 0.4689], ["Ga", 0.3333, 0.1667, 0.4689], ["Ga", 0.5, 0.5, 0.4689], ["Ga", 0.6667, 0.8333, 0.4689], ["Ga", 0.5, 0.0, 0.4689], ["Ga", 0.6667, 0.3333, 0.4689], ["Ga", 0.8333, 0.6667, 0.4689], ["Ga", 0.8333, 0.1667, 0.4689], ["N", 0.1667, 0.6667, 0.4558], ["N", 0.3333, 1.0, 0.4558], ["N", 0.1667, 0.1667, 0.4558], ["N", 0.3333, 0.5, 0.4558], ["N", 0.5, 0.8333, 0.4558], ["N", 0.5, 0.3333, 0.4558], ["N", 0.6667, 0.6667, 0.4558], ["N", 0.8333, 1.0, 0.4558], ["N", 0.6667, 0.1667, 0.4558], ["N", 0.8333, 0.5, 0.4558], ["N", 0.0, 0.8333, 0.4558], ["N", 1.0, 0.3333, 0.4558], ["Ga", 0.1667, 0.6667, 0.4157], ["Ga", 0.3333, 1.0, 0.4157], ["Ga", 0.1667, 0.1667, 0.4157], ["Ga", 0.3333, 0.5, 0.4157], ["Ga", 0.5, 0.8333, 0.4157], ["Ga", 0.5, 0.3333, 0.4157], ["Ga", 0.6667, 0.6667, 0.4157], ["Ga", 0.8333, 1.0, 0.4157], ["Ga", 0.6667, 0.1667, 0.4157], ["Ga", 0.8333, 0.5, 0.4157], ["Ga", 0.0, 0.8333, 0.4157], ["Ga", 1.0, 0.3333, 0.4157], ["N", 0.0, 0.5, 0.4025], ["N", 0.1667, 0.8333, 0.4025], ["N", 0.0, 0.0, 0.4025], ["N", 0.1667, 0.3333, 0.4025], ["N", 0.3333, 0.6667, 0.4025], ["N", 0.3333, 0.1667, 0.4025], ["N", 0.5, 0.5, 0.4025], ["N", 0.6667, 0.8333, 0.4025], ["N", 0.5, 0.0, 0.4025], ["N", 0.6667, 0.3333, 0.4025], ["N", 0.8333, 0.6667, 0.4025], ["N", 0.8333, 0.1667, 0.4025], ["Ga", 0.0, 0.5, 0.3624], ["Ga", 0.1667, 0.8333, 0.3624], ["Ga", 0.0, 0.0, 0.3624], ["Ga", 0.1667, 0.3333, 0.3624], ["Ga", 0.3333, 0.6667, 0.3624], ["Ga", 0.3333, 0.1667, 0.3624], ["Ga", 0.5, 0.5, 0.3624], ["Ga", 0.6667, 0.8333, 0.3624], ["Ga", 0.5, 0.0, 0.3624], ["Ga", 0.6667, 0.3333, 0.3624], ["Ga", 0.8333, 0.6667, 0.3624], ["Ga", 0.8333, 0.1667, 0.3624], ["N", 0.1667, 0.6667, 0.3493], ["N", 0.3333, 1.0, 0.3493], ["N", 0.1667, 0.1667, 0.3493], ["N", 0.3333, 0.5, 0.3493], ["N", 0.5, 0.8333, 0.3493], ["N", 0.5, 0.3333, 0.3493], ["N", 0.6667, 0.6667, 0.3493], ["N", 0.8333, 1.0, 0.3493], ["N", 0.6667, 0.1667, 0.3493], ["N", 0.8333, 0.5, 0.3493], ["N", 0.0, 0.8333, 0.3493], ["N", 1.0, 0.3333, 0.3493], ["H", 0.3333, 1.0, 0.3283], ["H", 0.1667, 0.1667, 0.3283], ["H", 0.3333, 0.5, 0.3283], ["H", 0.5, 0.8333, 0.3283], ["H", 0.6667, 0.6667, 0.3283], ["H", 0.6667, 0.1667, 0.3283], ["H", 0.8333, 0.5, 0.3283], ["H", 0.0, 0.8333, 0.3283], ["H", 1.0, 0.3333, 0.3283], ["Ga", 0.0003, 0.5083, 0.9991], ["Ga", 0.1639, 0.8372, 0.0013], ["Ga", 0.0014, 0.0043, 0.0026], ["Ga", 0.1703, 0.3396, 0.9986], ["Ga", 0.3306, 0.6731, 0.9975], ["Ga", 0.3289, 0.1696, 0.0009], ["Ga", 0.4989, 0.505, 1.0], ["Ga", 0.6602, 0.8379, 0.9982], ["Ga", 0.4921, 0.0005, 0.0016], ["Ga", 0.6625, 0.3356, 0.0018], ["Ga", 0.8274, 0.6688, 0.9984], ["Ga", 0.8315, 0.1686, 0.0066], ["N", 0.1658, 0.6709, 0.0132], ["N", 0.3276, 0.0033, 0.0146], ["N", 0.166, 0.1743, 0.0141], ["N", 0.333, 0.508, 0.0129], ["N", 0.4948, 0.8352, 0.0136], ["N", 0.4961, 0.337, 0.0138], ["N", 0.6644, 0.674, 0.0127], ["N", 0.8311, 0.0011, 0.0131], ["N", 0.6638, 0.1673, 0.0139], ["N", 0.8316, 0.5025, 0.0125], ["N", 0.9943, 0.8321, 0.0134], ["N", 0.9993, 0.3386, 0.0117], ["Ga", 0.168, 0.6676, 0.053], ["Ga", 0.3322, 0.0002, 0.0539], ["Ga", 0.1675, 0.1686, 0.0536], ["Ga", 0.334, 0.502, 0.0526], ["Ga", 0.4989, 0.8323, 0.053], ["Ga", 0.4988, 0.3341, 0.0535], ["Ga", 0.6665, 0.6677, 0.0526], ["Ga", 0.8323, 0.9978, 0.0539], ["Ga", 0.6648, 0.1664, 0.0543], ["Ga", 0.8339, 0.5012, 0.0528], ["Ga", 0.999, 0.832, 0.0533], ["Ga", 0.0025, 0.3362, 0.0533], ["N", 0.0, 0.5, 0.0664], ["N", 0.1667, 0.8333, 0.0664], ["N", 0.0, 0.0, 0.0664], ["N", 0.1667, 0.3333, 0.0664], ["N", 0.3333, 0.6667, 0.0664], ["N", 0.3333, 0.1667, 0.0664], ["N", 0.5, 0.5, 0.0664], ["N", 0.6667, 0.8333, 0.0664], ["N", 0.5, 0.0, 0.0664], ["N", 0.6667, 0.3333, 0.0664], ["N", 0.8333, 0.6667, 0.0664], ["N", 0.8333, 0.1667, 0.0664], ["Ga", 0.0, 0.5, 0.1065], ["Ga", 0.1667, 0.8333, 0.1065], ["Ga", 0.0, 0.0, 0.1065], ["Ga", 0.1667, 0.3333, 0.1065], ["Ga", 0.3333, 0.6667, 0.1065], ["Ga", 0.3333, 0.1667, 0.1065], ["Ga", 0.5, 0.5, 0.1065], ["Ga", 0.6667, 0.8333, 0.1065], ["Ga", 0.5, 0.0, 0.1065], ["Ga", 0.6667, 0.3333, 0.1065], ["Ga", 0.8333, 0.6667, 0.1065], ["Ga", 0.8333, 0.1667, 0.1065], ["N", 0.1667, 0.6667, 0.1197], ["N", 0.3333, 1.0, 0.1197], ["N", 0.1667, 0.1667, 0.1197], ["N", 0.3333, 0.5, 0.1197], ["N", 0.5, 0.8333, 0.1197], ["N", 0.5, 0.3333, 0.1197], ["N", 0.6667, 0.6667, 0.1197], ["N", 0.8333, 1.0, 0.1197], ["N", 0.6667, 0.1667, 0.1197], ["N", 0.8333, 0.5, 0.1197], ["N", 0.0, 0.8333, 0.1197], ["N", 1.0, 0.3333, 0.1197], ["Ga", 0.1667, 0.6667, 0.1598], ["Ga", 0.3333, 1.0, 0.1598], ["Ga", 0.1667, 0.1667, 0.1598], ["Ga", 0.3333, 0.5, 0.1598], ["Ga", 0.5, 0.8333, 0.1598], ["Ga", 0.5, 0.3333, 0.1598], ["Ga", 0.6667, 0.6667, 0.1598], ["Ga", 0.8333, 1.0, 0.1598], ["Ga", 0.6667, 0.1667, 0.1598], ["Ga", 0.8333, 0.5, 0.1598], ["Ga", 0.0, 0.8333, 0.1598], ["Ga", 1.0, 0.3333, 0.1598], ["N", 0.0, 0.5, 0.1729], ["N", 0.1667, 0.8333, 0.1729], ["N", 0.0, 0.0, 0.1729], ["N", 0.1667, 0.3333, 0.1729], ["N", 0.3333, 0.6667, 0.1729], ["N", 0.3333, 0.1667, 0.1729], ["N", 0.5, 0.5, 0.1729], ["N", 0.6667, 0.8333, 0.1729], ["N", 0.5, 0.0, 0.1729], ["N", 0.6667, 0.3333, 0.1729], ["N", 0.8333, 0.6667, 0.1729], ["N", 0.8333, 0.1667, 0.1729], ["Ga", 0.0, 0.5, 0.2131], ["Ga", 0.1667, 0.8333, 0.2131], ["Ga", 0.0, 0.0, 0.2131], ["Ga", 0.1667, 0.3333, 0.2131], ["Ga", 0.3333, 0.6667, 0.2131], ["Ga", 0.3333, 0.1667, 0.2131], ["Ga", 0.5, 0.5, 0.2131], ["Ga", 0.6667, 0.8333, 0.2131], ["Ga", 0.5, 0.0, 0.2131], ["Ga", 0.6667, 0.3333, 0.2131], ["Ga", 0.8333, 0.6667, 0.2131], ["Ga", 0.8333, 0.1667, 0.2131], ["N", 0.1667, 0.6667, 0.2262], ["N", 0.3333, 1.0, 0.2262], ["N", 0.1667, 0.1667, 0.2262], ["N", 0.3333, 0.5, 0.2262], ["N", 0.5, 0.8333, 0.2262], ["N", 0.5, 0.3333, 0.2262], ["N", 0.6667, 0.6667, 0.2262], ["N", 0.8333, 1.0, 0.2262], ["N", 0.6667, 0.1667, 0.2262], ["N", 0.8333, 0.5, 0.2262], ["N", 0.0, 0.8333, 0.2262], ["N", 1.0, 0.3333, 0.2262], ["H", 0.3333, 1.0, 0.2471], ["H", 0.1667, 0.1667, 0.2471], ["H", 0.3333, 0.5, 0.2471], ["H", 0.5, 0.8333, 0.2471], ["H", 0.6667, 0.6667, 0.2471], ["H", 0.6667, 0.1667, 0.2471], ["H", 0.8333, 0.5, 0.2471], ["H", 0.0, 0.8333, 0.2471], ["H", 1.0, 0.3333, 0.2471], ["O", 0.3431, 0.9513, 0.7751], ["O", 0.2445, 0.5094, 0.9067], ["Hf", 0.7098, 0.0591, 0.8082], ["O", 0.6424, 0.8768, 0.9626], ["O", 0.6498, 0.4134, 0.7875], ["Nb", 0.6439, 0.1109, 0.8809], ["O", 0.6247, 0.3003, 0.9654], ["Nb", 0.6708, 0.5743, 0.7671], ["O", 0.3761, 0.3707, 0.6585], ["O", 0.8357, 0.2821, 0.8049], ["O", 0.5085, 0.6429, 0.6579], ["O", 0.4695, 0.3203, 0.7065], ["O", 0.3494, 0.1871, 0.6114], ["O", 0.3253, 0.9516, 0.6646], ["Hf", 0.9806, 0.9523, 0.6885], ["O", 0.4687, 0.0667, 0.8699], ["O", 0.7489, 0.8385, 0.6779], ["O", 0.6195, 0.0424, 0.7706], ["O", 0.4845, 0.4923, 0.6128], ["O", 0.0081, 0.8118, 0.7123], ["Nb", 0.7002, 0.3237, 0.8135], ["O", 0.6158, 0.9276, 0.8975], ["Nb", 0.1321, 0.9803, 0.9396], ["O", 0.1541, 0.8401, 0.9623], ["N", 0.6157, 0.897, 0.7243], ["O", 0.0942, 0.6513, 0.6654], ["Hf", 0.2717, 0.9293, 0.8839], ["N", 0.3459, 0.6815, 0.6176], ["Nb", 0.4862, 0.9454, 0.7444], ["Nb", 0.478, 0.6753, 0.8073], ["O", 0.5006, 0.5101, 0.962], ["Nb", 0.9388, 0.8173, 0.8865], ["O", 0.7407, 0.0987, 0.8517], ["O", 0.8293, 0.0067, 0.7832], ["O", 0.8432, 0.6663, 0.6139], ["Hf", 0.3732, 0.1168, 0.6901], ["O", 0.767, 0.5293, 0.7384], ["O", 0.2231, 0.4811, 0.722], ["O", 0.1045, 0.942, 0.8691], ["O", 0.2998, 0.0753, 0.9163], ["O", 0.0371, 0.0177, 0.9661], ["Nb", 0.2464, 0.7659, 0.7809], ["Nb", 0.771, 0.9025, 0.7511], ["O", 0.5725, 0.1417, 0.8173], ["O", 0.4654, 0.0039, 0.9648], ["O", 0.5585, 0.5865, 0.8294], ["Nb", 0.0238, 0.6913, 0.6345], ["O", 0.8683, 0.1789, 0.6136], ["Hf", 0.6614, 0.5609, 0.9325], ["Hf", 0.7397, 0.7237, 0.6419], ["O", 0.0305, 0.5537, 0.962], ["N", 0.3273, 0.6894, 0.9574], ["Nb", 0.4994, 0.3205, 0.6306], ["O", 0.0242, 0.0363, 0.6117], ["Nb", 0.7484, 0.6269, 0.8376], ["Nb", 0.3735, 0.8775, 0.6359], ["O", 0.8245, 0.7632, 0.7527], ["O", 0.7655, 0.3056, 0.8897], ["O", 0.5345, 0.8989, 0.6602], ["Nb", 0.1827, 0.5738, 0.6938], ["Nb", 0.9578, 0.6642, 0.7348], ["Hf", 0.2062, 0.5917, 0.8737], ["O", 0.665, 0.5275, 0.6633], ["Nb", 0.5099, 0.4727, 0.6859], ["N", 0.587, 0.7133, 0.7733], ["O", 0.5138, 0.6158, 0.7099], ["O", 0.7016, 0.8241, 0.6138], ["O", 0.7972, 0.6512, 0.9617], ["O", 0.54, 0.357, 0.92], ["O", 0.1826, 0.0774, 0.6912], ["N", 0.7276, 0.4421, 0.8466], ["O", 0.3504, 0.7314, 0.6946], ["O", 0.0305, 0.5663, 0.7168], ["Hf", 0.3882, 0.5668, 0.7486], ["N", 0.554, 0.6541, 0.9139], ["O", 0.8196, 0.6073, 0.9035], ["O", 0.5119, 0.2233, 0.6598], ["O", 0.0962, 0.814, 0.9144], ["O", 0.226, 0.7677, 0.8621], ["O", 0.2034, 0.4781, 0.6631], ["O", 0.934, 0.6788, 0.8575], ["O", 0.181, 0.3485, 0.6143], ["O", 0.4129, 0.6595, 0.863], ["O", 0.9042, 0.9934, 0.7241], ["O", 0.9938, 0.5353, 0.6135], ["O", 0.1964, 0.3698, 0.9622], ["O", 0.3292, 0.5193, 0.7873], ["Nb", 0.0171, 0.1764, 0.6297], ["Nb", 0.5845, 0.7519, 0.8813], ["N", 0.1865, 0.8268, 0.616], ["O", 0.9815, 0.1157, 0.6649], ["O", 0.4897, 0.0109, 0.612], ["O", 0.9762, 0.9487, 0.9157], ["O", 0.0522, 0.5755, 0.9043], ["Nb", 0.3447, 0.5296, 0.6347], ["Hf", 0.508, 0.8918, 0.9386], ["Hf", 0.3406, 0.522, 0.9408], ["O", 0.9442, 0.808, 0.6565], ["O", 0.8034, 0.6732, 0.8029], ["O", 0.6557, 0.3571, 0.6109], ["O", 0.5738, 0.0996, 0.9213], ["N", 0.7648, 0.7782, 0.867], ["N", 0.3518, 0.7436, 0.7529], ["Nb", 0.1488, 0.6839, 0.9364], ["O", 0.4959, 0.4629, 0.7533], ["O", 0.3188, 0.1473, 0.963], ["O", 0.5919, 0.8622, 0.8209], ["O", 0.3137, 0.7173, 0.8115], ["Nb", 0.4883, 0.1945, 0.9396], ["Nb", 0.8805, 0.4933, 0.8764], ["Nb", 0.5678, 0.8064, 0.688], ["O", 0.0535, 0.696, 0.769], ["O", 0.0135, 0.4699, 0.8572], ["O", 0.4394, 0.0443, 0.7203], ["O", 0.327, 0.8192, 0.9135]]}, "structure_after_r2scan": {"lattice_angstrom": [[9.567, 5.524, 0.0], [-9.567, 5.524, 0.0], [0.0, 0.0, 48.757]], "sites_fractional": [["Ga", 0.9992, 0.501, 0.5761], ["Ga", 0.1678, 0.8303, 0.5772], ["Ga", 0.0005, 0.9974, 0.5738], ["Ga", 0.1684, 0.3328, 0.5744], ["Ga", 0.3337, 0.667, 0.5771], ["Ga", 0.3329, 0.1655, 0.5736], ["Ga", 0.5012, 0.4983, 0.5753], ["Ga", 0.6689, 0.8294, 0.5777], ["Ga", 0.4993, 0.9988, 0.5748], ["Ga", 0.668, 0.3339, 0.5743], ["Ga", 0.831, 0.661, 0.5755], ["Ga", 0.8354, 0.165, 0.5759], ["N", 0.1684, 0.6651, 0.5625], ["N", 0.3317, 0.9973, 0.5621], ["N", 0.1665, 0.1663, 0.5614], ["N", 0.3346, 0.5007, 0.5628], ["N", 0.5028, 0.832, 0.5634], ["N", 0.5004, 0.333, 0.5613], ["N", 0.6666, 0.6639, 0.5623], ["N", 0.8322, 0.9973, 0.5626], ["N", 0.6686, 0.1651, 0.5631], ["N", 0.8334, 0.498, 0.5614], ["N", 0.0005, 0.8298, 0.563], ["N", 0.0008, 0.3339, 0.563], ["Ga", 0.1671, 0.6666, 0.5227], ["Ga", 0.3325, 0.9989, 0.5222], ["Ga", 0.1668, 0.1669, 0.5217], ["Ga", 0.3338, 0.5008, 0.5225], ["Ga", 0.5006, 0.8325, 0.523], ["Ga", 0.5003, 0.334, 0.5218], ["Ga", 0.6669, 0.6666, 0.5225], ["Ga", 0.8324, 0.9992, 0.5225], ["Ga", 0.6671, 0.1665, 0.5225], ["Ga", 0.8336, 0.5002, 0.522], ["Ga", 0.0004, 0.8324, 0.5226], ["Ga", 1.0, 0.334, 0.5226], ["N", 0.0, 0.5, 0.5091], ["N", 0.1667, 0.8333, 0.5091], ["N", 0.0, 0.0, 0.5091], ["N", 0.1667, 0.3333, 0.5091], ["N", 0.3333, 0.6667, 0.5091], ["N", 0.3333, 0.1667, 0.5091], ["N", 0.5, 0.5, 0.5091], ["N", 0.6667, 0.8333, 0.5091], ["N", 0.5, 0.0, 0.5091], ["N", 0.6667, 0.3333, 0.5091], ["N", 0.8333, 0.6667, 0.5091], ["N", 0.8333, 0.1667, 0.5091], ["Ga", 0.0, 0.5, 0.4689], ["Ga", 0.1667, 0.8333, 0.4689], ["Ga", 0.0, 0.0, 0.4689], ["Ga", 0.1667, 0.3333, 0.4689], ["Ga", 0.3333, 0.6667, 0.4689], ["Ga", 0.3333, 0.1667, 0.4689], ["Ga", 0.5, 0.5, 0.4689], ["Ga", 0.6667, 0.8333, 0.4689], ["Ga", 0.5, 0.0, 0.4689], ["Ga", 0.6667, 0.3333, 0.4689], ["Ga", 0.8333, 0.6667, 0.4689], ["Ga", 0.8333, 0.1667, 0.4689], ["N", 0.1667, 0.6667, 0.4558], ["N", 0.3333, 1.0, 0.4558], ["N", 0.1667, 0.1667, 0.4558], ["N", 0.3333, 0.5, 0.4558], ["N", 0.5, 0.8333, 0.4558], ["N", 0.5, 0.3333, 0.4558], ["N", 0.6667, 0.6667, 0.4558], ["N", 0.8333, 1.0, 0.4558], ["N", 0.6667, 0.1667, 0.4558], ["N", 0.8333, 0.5, 0.4558], ["N", 0.0, 0.8333, 0.4558], ["N", 1.0, 0.3333, 0.4558], ["Ga", 0.1667, 0.6667, 0.4157], ["Ga", 0.3333, 1.0, 0.4157], ["Ga", 0.1667, 0.1667, 0.4157], ["Ga", 0.3333, 0.5, 0.4157], ["Ga", 0.5, 0.8333, 0.4157], ["Ga", 0.5, 0.3333, 0.4157], ["Ga", 0.6667, 0.6667, 0.4157], ["Ga", 0.8333, 1.0, 0.4157], ["Ga", 0.6667, 0.1667, 0.4157], ["Ga", 0.8333, 0.5, 0.4157], ["Ga", 0.0, 0.8333, 0.4157], ["Ga", 1.0, 0.3333, 0.4157], ["N", 0.0, 0.5, 0.4025], ["N", 0.1667, 0.8333, 0.4025], ["N", 0.0, 0.0, 0.4025], ["N", 0.1667, 0.3333, 0.4025], ["N", 0.3333, 0.6667, 0.4025], ["N", 0.3333, 0.1667, 0.4025], ["N", 0.5, 0.5, 0.4025], ["N", 0.6667, 0.8333, 0.4025], ["N", 0.5, 0.0, 0.4025], ["N", 0.6667, 0.3333, 0.4025], ["N", 0.8333, 0.6667, 0.4025], ["N", 0.8333, 0.1667, 0.4025], ["Ga", 0.0, 0.5, 0.3624], ["Ga", 0.1667, 0.8333, 0.3624], ["Ga", 0.0, 0.0, 0.3624], ["Ga", 0.1667, 0.3333, 0.3624], ["Ga", 0.3333, 0.6667, 0.3624], ["Ga", 0.3333, 0.1667, 0.3624], ["Ga", 0.5, 0.5, 0.3624], ["Ga", 0.6667, 0.8333, 0.3624], ["Ga", 0.5, 0.0, 0.3624], ["Ga", 0.6667, 0.3333, 0.3624], ["Ga", 0.8333, 0.6667, 0.3624], ["Ga", 0.8333, 0.1667, 0.3624], ["N", 0.1667, 0.6667, 0.3493], ["N", 0.3333, 1.0, 0.3493], ["N", 0.1667, 0.1667, 0.3493], ["N", 0.3333, 0.5, 0.3493], ["N", 0.5, 0.8333, 0.3493], ["N", 0.5, 0.3333, 0.3493], ["N", 0.6667, 0.6667, 0.3493], ["N", 0.8333, 1.0, 0.3493], ["N", 0.6667, 0.1667, 0.3493], ["N", 0.8333, 0.5, 0.3493], ["N", 0.0, 0.8333, 0.3493], ["N", 1.0, 0.3333, 0.3493], ["H", 0.3333, 1.0, 0.3283], ["H", 0.1667, 0.1667, 0.3283], ["H", 0.3333, 0.5, 0.3283], ["H", 0.5, 0.8333, 0.3283], ["H", 0.6667, 0.6667, 0.3283], ["H", 0.6667, 0.1667, 0.3283], ["H", 0.8333, 0.5, 0.3283], ["H", 0.0, 0.8333, 0.3283], ["H", 1.0, 0.3333, 0.3283], ["Ga", 0.0058, 0.5077, 0.9968], ["Ga", 0.1655, 0.8336, 0.0007], ["Ga", 0.0046, 0.0025, 0.0016], ["Ga", 0.1735, 0.3368, 0.9975], ["Ga", 0.3348, 0.67, 0.9973], ["Ga", 0.3338, 0.1693, 0.0022], ["Ga", 0.5017, 0.5024, 0.0005], ["Ga", 0.6637, 0.8365, 0.9983], ["Ga", 0.4941, 0.9991, 0.0025], ["Ga", 0.6662, 0.3369, 0.999], ["Ga", 0.8305, 0.6667, 0.9979], ["Ga", 0.8341, 0.1681, 0.0058], ["N", 0.1687, 0.6681, 0.0126], ["N", 0.3284, 1.0, 0.0148], ["N", 0.1679, 0.172, 0.0138], ["N", 0.3349, 0.5043, 0.0128], ["N", 0.4981, 0.8341, 0.0136], ["N", 0.5031, 0.3368, 0.014], ["N", 0.668, 0.6725, 0.0126], ["N", 0.835, 0.0011, 0.0128], ["N", 0.6669, 0.1696, 0.0129], ["N", 0.8365, 0.5007, 0.0114], ["N", 0.9967, 0.831, 0.0132], ["N", 0.0033, 0.3377, 0.0108], ["Ga", 0.1679, 0.6669, 0.0526], ["Ga", 0.3318, 0.9994, 0.054], ["Ga", 0.1673, 0.1684, 0.0534], ["Ga", 0.3339, 0.5013, 0.0525], ["Ga", 0.499, 0.8318, 0.053], ["Ga", 0.5006, 0.3344, 0.0535], ["Ga", 0.6672, 0.6677, 0.0525], ["Ga", 0.8329, 0.998, 0.0536], ["Ga", 0.6653, 0.1676, 0.0538], ["Ga", 0.8344, 0.5006, 0.0521], ["Ga", 0.9992, 0.8319, 0.0531], ["Ga", 0.0032, 0.3366, 0.0527], ["N", 0.0, 0.5, 0.0664], ["N", 0.1667, 0.8333, 0.0664], ["N", 0.0, 0.0, 0.0664], ["N", 0.1667, 0.3333, 0.0664], ["N", 0.3333, 0.6667, 0.0664], ["N", 0.3333, 0.1667, 0.0664], ["N", 0.5, 0.5, 0.0664], ["N", 0.6667, 0.8333, 0.0664], ["N", 0.5, 0.0, 0.0664], ["N", 0.6667, 0.3333, 0.0664], ["N", 0.8333, 0.6667, 0.0664], ["N", 0.8333, 0.1667, 0.0664], ["Ga", 0.0, 0.5, 0.1065], ["Ga", 0.1667, 0.8333, 0.1065], ["Ga", 0.0, 0.0, 0.1065], ["Ga", 0.1667, 0.3333, 0.1065], ["Ga", 0.3333, 0.6667, 0.1065], ["Ga", 0.3333, 0.1667, 0.1065], ["Ga", 0.5, 0.5, 0.1065], ["Ga", 0.6667, 0.8333, 0.1065], ["Ga", 0.5, 0.0, 0.1065], ["Ga", 0.6667, 0.3333, 0.1065], ["Ga", 0.8333, 0.6667, 0.1065], ["Ga", 0.8333, 0.1667, 0.1065], ["N", 0.1667, 0.6667, 0.1197], ["N", 0.3333, 1.0, 0.1197], ["N", 0.1667, 0.1667, 0.1197], ["N", 0.3333, 0.5, 0.1197], ["N", 0.5, 0.8333, 0.1197], ["N", 0.5, 0.3333, 0.1197], ["N", 0.6667, 0.6667, 0.1197], ["N", 0.8333, 1.0, 0.1197], ["N", 0.6667, 0.1667, 0.1197], ["N", 0.8333, 0.5, 0.1197], ["N", 0.0, 0.8333, 0.1197], ["N", 1.0, 0.3333, 0.1197], ["Ga", 0.1667, 0.6667, 0.1598], ["Ga", 0.3333, 1.0, 0.1598], ["Ga", 0.1667, 0.1667, 0.1598], ["Ga", 0.3333, 0.5, 0.1598], ["Ga", 0.5, 0.8333, 0.1598], ["Ga", 0.5, 0.3333, 0.1598], ["Ga", 0.6667, 0.6667, 0.1598], ["Ga", 0.8333, 1.0, 0.1598], ["Ga", 0.6667, 0.1667, 0.1598], ["Ga", 0.8333, 0.5, 0.1598], ["Ga", 0.0, 0.8333, 0.1598], ["Ga", 1.0, 0.3333, 0.1598], ["N", 0.0, 0.5, 0.1729], ["N", 0.1667, 0.8333, 0.1729], ["N", 0.0, 0.0, 0.1729], ["N", 0.1667, 0.3333, 0.1729], ["N", 0.3333, 0.6667, 0.1729], ["N", 0.3333, 0.1667, 0.1729], ["N", 0.5, 0.5, 0.1729], ["N", 0.6667, 0.8333, 0.1729], ["N", 0.5, 0.0, 0.1729], ["N", 0.6667, 0.3333, 0.1729], ["N", 0.8333, 0.6667, 0.1729], ["N", 0.8333, 0.1667, 0.1729], ["Ga", 0.0, 0.5, 0.2131], ["Ga", 0.1667, 0.8333, 0.2131], ["Ga", 0.0, 0.0, 0.2131], ["Ga", 0.1667, 0.3333, 0.2131], ["Ga", 0.3333, 0.6667, 0.2131], ["Ga", 0.3333, 0.1667, 0.2131], ["Ga", 0.5, 0.5, 0.2131], ["Ga", 0.6667, 0.8333, 0.2131], ["Ga", 0.5, 0.0, 0.2131], ["Ga", 0.6667, 0.3333, 0.2131], ["Ga", 0.8333, 0.6667, 0.2131], ["Ga", 0.8333, 0.1667, 0.2131], ["N", 0.1667, 0.6667, 0.2262], ["N", 0.3333, 1.0, 0.2262], ["N", 0.1667, 0.1667, 0.2262], ["N", 0.3333, 0.5, 0.2262], ["N", 0.5, 0.8333, 0.2262], ["N", 0.5, 0.3333, 0.2262], ["N", 0.6667, 0.6667, 0.2262], ["N", 0.8333, 1.0, 0.2262], ["N", 0.6667, 0.1667, 0.2262], ["N", 0.8333, 0.5, 0.2262], ["N", 0.0, 0.8333, 0.2262], ["N", 1.0, 0.3333, 0.2262], ["H", 0.3333, 1.0, 0.2471], ["H", 0.1667, 0.1667, 0.2471], ["H", 0.3333, 0.5, 0.2471], ["H", 0.5, 0.8333, 0.2471], ["H", 0.6667, 0.6667, 0.2471], ["H", 0.6667, 0.1667, 0.2471], ["H", 0.8333, 0.5, 0.2471], ["H", 0.0, 0.8333, 0.2471], ["H", 1.0, 0.3333, 0.2471], ["O", 0.3134, 0.8945, 0.7805], ["O", 0.2507, 0.5496, 0.9088], ["Hf", 0.6748, 0.0119, 0.808], ["O", 0.6501, 0.8745, 0.9626], ["O", 0.5969, 0.3507, 0.787], ["Nb", 0.6234, 0.0657, 0.8807], ["O", 0.6424, 0.3299, 0.9608], ["Nb", 0.6346, 0.5153, 0.7663], ["O", 0.3531, 0.3416, 0.658], ["O", 0.7999, 0.2335, 0.8048], ["O", 0.4859, 0.6132, 0.6593], ["O", 0.4426, 0.2819, 0.7055], ["O", 0.3452, 0.1811, 0.6109], ["O", 0.3008, 0.9173, 0.6652], ["Hf", 0.9545, 0.9137, 0.6892], ["O", 0.4516, 0.0399, 0.8716], ["O", 0.722, 0.8037, 0.6781], ["O", 0.591, 0.0228, 0.7703], ["O", 0.4878, 0.4872, 0.6139], ["O", 0.9772, 0.7674, 0.7121], ["Nb", 0.6629, 0.2744, 0.8131], ["O", 0.5945, 0.8854, 0.8997], ["Nb", 0.0946, 0.9247, 0.9391], ["O", 0.1486, 0.8213, 0.9626], ["N", 0.5806, 0.8502, 0.7277], ["O", 0.0795, 0.6277, 0.6648], ["Hf", 0.2552, 0.9092, 0.886], ["N", 0.3328, 0.6606, 0.6171], ["Nb", 0.4474, 0.9024, 0.749], ["Nb", 0.4435, 0.6192, 0.8073], ["O", 0.5074, 0.5041, 0.9628], ["Nb", 0.9114, 0.7622, 0.8859], ["O", 0.6979, 0.0208, 0.851], ["O", 0.7869, 0.9522, 0.7834], ["O", 0.8254, 0.6457, 0.6133], ["Hf", 0.3472, 0.0748, 0.6915], ["O", 0.7427, 0.4754, 0.7391], ["O", 0.2005, 0.4394, 0.7204], ["O", 0.0809, 0.9031, 0.8706], ["O", 0.2644, 0.0408, 0.9193], ["O", 0.0419, 0.0092, 0.9649], ["Nb", 0.2121, 0.7064, 0.7858], ["Nb", 0.7363, 0.8469, 0.7516], ["O", 0.5389, 0.0939, 0.8194], ["O", 0.4758, 0.0083, 0.9656], ["O", 0.5391, 0.5439, 0.8275], ["Nb", 0.0076, 0.6713, 0.6348], ["O", 0.8667, 0.1654, 0.6138], ["Hf", 0.6625, 0.5155, 0.9353], ["Hf", 0.7105, 0.6909, 0.641], ["O", 0.0407, 0.5353, 0.9588], ["N", 0.3428, 0.6788, 0.9575], ["Nb", 0.4944, 0.3002, 0.6324], ["O", 0.02, 0.0238, 0.6115], ["Nb", 0.7261, 0.5784, 0.8364], ["Nb", 0.3567, 0.8516, 0.6362], ["O", 0.7916, 0.7069, 0.7514], ["O", 0.7628, 0.2574, 0.8851], ["O", 0.5067, 0.8643, 0.6624], ["Nb", 0.1585, 0.5407, 0.6944], ["Nb", 0.9294, 0.6237, 0.7358], ["Hf", 0.198, 0.5704, 0.8653], ["O", 0.6348, 0.4862, 0.6619], ["Nb", 0.483, 0.4368, 0.6861], ["N", 0.5608, 0.6562, 0.7731], ["O", 0.4904, 0.5805, 0.7102], ["O", 0.6866, 0.8058, 0.6142], ["O", 0.8072, 0.644, 0.961], ["O", 0.5177, 0.321, 0.9167], ["O", 0.1581, 0.0368, 0.6924], ["N", 0.7014, 0.3962, 0.8458], ["O", 0.3246, 0.6976, 0.6975], ["O", 0.0064, 0.5313, 0.7163], ["Hf", 0.361, 0.5199, 0.7481], ["N", 0.5453, 0.599, 0.9127], ["O", 0.8036, 0.5611, 0.9029], ["O", 0.4849, 0.1851, 0.6599], ["O", 0.0788, 0.7637, 0.9133], ["O", 0.2241, 0.7505, 0.8636], ["O", 0.1857, 0.4546, 0.6621], ["O", 0.9143, 0.6351, 0.8556], ["O", 0.176, 0.3316, 0.6136], ["O", 0.4044, 0.6199, 0.8613], ["O", 0.8708, 0.9421, 0.7248], ["O", 0.9807, 0.5188, 0.6129], ["O", 0.2028, 0.3611, 0.9608], ["O", 0.3037, 0.4643, 0.7869], ["Nb", 0.0107, 0.1584, 0.631], ["Nb", 0.5698, 0.7096, 0.8828], ["N", 0.1712, 0.8089, 0.6161], ["O", 0.9645, 0.082, 0.665], ["O", 0.4746, 0.9858, 0.6126], ["O", 0.929, 0.8735, 0.9174], ["O", 0.0359, 0.5322, 0.898], ["Nb", 0.3286, 0.5067, 0.6346], ["Hf", 0.5075, 0.8831, 0.9402], ["Hf", 0.3527, 0.5135, 0.9403], ["O", 0.9165, 0.7748, 0.6564], ["O", 0.7819, 0.6136, 0.8015], ["O", 0.6457, 0.3317, 0.6115], ["O", 0.5701, 0.0829, 0.9208], ["N", 0.7425, 0.7328, 0.8661], ["N", 0.3216, 0.6906, 0.7585], ["Nb", 0.1559, 0.6451, 0.9302], ["O", 0.4636, 0.4105, 0.7503], ["O", 0.35, 0.1693, 0.9652], ["O", 0.5253, 0.8129, 0.8133], ["O", 0.249, 0.6254, 0.8178], ["Nb", 0.4811, 0.1785, 0.94], ["Nb", 0.8705, 0.4496, 0.8734], ["Nb", 0.5434, 0.7731, 0.6901], ["O", 0.0329, 0.6539, 0.7691], ["O", 0.9991, 0.4387, 0.8509], ["O", 0.3975, 0.99, 0.7227], ["O", 0.3235, 0.8219, 0.9169]]}, "definitions": "The barrier for holes is the channel's valence edge less the insulator's, and that for electrons is the insulator's conduction edge less the channel's. By our own rule, the glass's valence edge passes over one filled level for every 20 anions, which in oxides usually puts it 0.2 to 0.7 eV under the highest, and with nitrogen can put it further. Its conduction edge passes over up to as many empty levels that are spread over fewer than ten atoms.", "run_times": ["r²SCAN and HSE06 on the channel's crystal (4 atoms): 11 s on 16 vCPUs (Intel Xeon).", "melt, quench and vibrations of the glass with PET-MAD, 6 runs (97 atoms): 1,223 to 1,701 s each on 4 vCPUs (AMD EPYC).", "r²SCAN relaxation of the glass in the DFT code, 6 runs (97 atoms): 277 to 909 s each on 16 vCPUs (Intel Xeon).", "levels of the glass in the DFT code, once with HSE06 and twice with dielectric-dependent PBE0, 6 runs (97 atoms): 410 to 1,026 s each on 16 vCPUs (AMD EPYC, Intel Xeon).", "melt and quench of the insulator on the channel with PET-MAD, 10 runs (283 atoms): 596 to 1,910 s each on 16 vCPUs (AMD EPYC, Intel Xeon).", "r²SCAN relaxation of the stack in the DFT code, 10 runs (373 atoms): 448 to 1,454 s each on 16 vCPUs (Intel Xeon)."]}